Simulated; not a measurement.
{"title": "HF splitting its H–F bond over ZnF and O, with H₂O as the proton's relay, on fluorinated wurtzite ZnO(10-10), with 11.9 F per nm², at site 2", "sort": "a cation's further halogenation", "process": "chemical etching, by neutral molecules or atoms in a vacuum, with no ions, light or solvent", "equation": "*ZnF + *O + HF(g) + H₂O(g) → *ZnF–F + *O–H + H₂O(g), where F145 is shared with Zn132 and Zn109", "notation": "A star marks an atom that is bound to the rest of the solid, a dot a dangling bond, and (g) one molecule or atom in the gas. A cation is written with every halogen that touches it, shared ones included, and without its other anions, so that isn't its valence.", "surface": "fluorinated wurtzite ZnO(10-10), with 11.9 F per nm².", "molecules": ["HF, hydrogen fluoride", "H₂O, water"], "series": [{"series": "A molecule parts over two of the surface's atoms (the etchant: HF; the surface: fluorinated wurtzite ZnO(10-10), with 11.9 F per nm²; the site: 2; the cation's halogens: F; the atoms to which its halves are drawn: Zn and O)", "what_changes": "the proton's relay", "here": "H₂O"}, {"series": "A molecule parts over two of the surface's atoms (the etchant: HF; the proton's relay: H₂O; the cation's halogens: F; the atoms to which its halves are drawn: a cation and O)", "what_changes": "the surface and its site", "here": "fluorinated wurtzite ZnO(10-10), with 11.9 F per nm²; site 2, Zn and O"}], "method": {"slab": "The slab was cut from the bulk crystal, with 4 bilayers, of which the lowest 2 are held. Some of the top layer's O were each exchanged for two F, at places that were sought with the learned potential PET-MAD and ranked in r²SCAN+rVV10. That layer is an oxyfluoride, with about a quarter of the F below the surface. Its back has the same ending, which is held too. For this record DFT relaxed all but the 72 held atoms of the slab's 144 (Zn₆₄O₄₈F₃₂), in a periodic cell of 12.90 by 10.39 Å at 90° (1.34 nm²) that is 27.5 Å high. The cell's sides and the held atoms' places were set beforehand, with our DFT code, another plane-wave PAW code.", "dft": "Plane-wave PAW DFT in VASP 6.6.1, with a cutoff of 500 eV, the Γ point alone, Gaussian smearing of 0.01 eV and a dipole correction. Each gas is one molecule in a box, at the same cutoff. The PAW datasets are VASP's F_GW_new, H_GW, O_GW_new and Zn_GW, whose projectors are applied in real space on slabs. Structures were converged on r²SCAN+rVV10's own forces, to 0.03 eV/Å unless a doubt says otherwise, by our optimiser, in which a learned potential only chooses the next point. Each energy is then a single point from a fresh start, with its total moment held at a whole number. Where a closed shell on a slab had orbitals that polarise easily, or a narrow gap, a start with opposed moments was tried too, and a triplet if that won, if the gap was narrow or, in r²SCAN+rVV10, if one atom had filled and empty levels close together. A molecule with a small gap was tried at other total moments. Other methods began from r²SCAN+rVV10's moments, and on a slab kept an open shell's total. The lowest state is given, and that search can miss a lower one. The values in HSE06-D3(BJ), rev-vdW-DF2 and RPBE are such single points on r²SCAN+rVV10's structures, and not those methods' own minima or saddles. RPBE has no dispersion term, so can put a state that dispersion binds, as it does a large adsorbed molecule, far too high. Short launches in RPBE start each run, seed its spins, and print the charges of r²SCAN+rVV10's orbitals, which they then hold still. Their energies and forces, of which VASP can warn, aren't used. HSE06's exact exchange is on VASP's coarser grid (PRECFOCK = Fast), which by an estimate puts about 1% of such cases off by 0.02 to 0.05 eV, or over 10% of a small value.", "search": "Paths were searched with the potential PET-MAD (PET-MAD-S 1.6, learned from r²SCAN without spin), with D3(BJ) added. From 3 choices of reacting atoms it relaxed 179 poses with the bonds half made, tried to climb from 26 of them to saddles, and drove the bonds from 16 other starts, and found 19 paths, repeats included. One of the lowest paths was then tried in DFT. A lower path, or another reaction altogether, may exist. Any barrier between the gas and the path's start wasn't searched for in DFT. Beside those counts, a second search from 34 new starts, with another learned potential, offered DFT two further paths. The lowest product was also sought by a second search, from new starts.", "zero_point_terms": "They are harmonic, from the vibrations of 12 atoms at and around the reacting bonds, with all the others held. DFT's are from central differences of 0.03 Å, which soften the turning of an X–H, so that a free H₂'s or HF's reads up to about 200i cm⁻¹. "}, "known_errors": ["This sort of step hasn't been checked against measurements. Where 17 saddles from the same search were set against experiments, mostly for small molecules on silicon and metals, r²SCAN+rVV10's energy from the gas was off by 0.38 eV on average (70% of their mean size), and too low in 16. These checks, and any counts of repeated searches, are from calculations in our DFT code, another code. The quickest 26 of 28 steps that were searched afresh in both codes had the same sort of outcome, though in one a search found only a part of the path. Their r²SCAN+rVV10 barriers and other energies differed by a mean 0.018 eV (under 2%), and by at most 0.05 eV but for two reaction energies (0.13 and 0.28 eV), whose searches probably found different products. The other 2 weren't compared.", "In a random 44 steps with a whole barrier, a harder search from another seed moved that by a mean 0.04 eV (3%), and lowered no highest saddle by over 0.05 eV, but in two it found only a barrier 0.3 or 0.5 eV (5 or 48%) higher. Of eight with a partial or stray path, it lowered one by 1.05 eV (75% of those barriers' mean). Of 11 with no barrier, it gave a saddle in one. ", "Energies are electronic ones, extrapolated to no smearing, with no zero-point, thermal or entropy terms and no spin–orbit coupling. They hold for this slab and coverage, and the slab's size wasn't varied for this case."], "reacting_bonds": {"mechanism_searched": "The molecule's F goes to Zn. Its H goes to O. The proton goes by way of H₂O, which takes it and gives up one of its own.", "site_and_mechanism": "over two bonded atoms", "bonds_to_form": ["Zn113–F145", "O147–H146", "O127–H148"], "bonds_to_break": ["F145–H146", "O147–H148"], "bonds_free_to_break_or_stay": ["Zn113–O127"]}, "outcome": "No barrier was found along this path. DFT followed it downhill to the reacted state. It starts 0.67 eV below the reactants apart, with the gas's nearest atom 2.5 Å from one of the surface's. The gas can also stay whole, as the adsorbed complex, and the barrier from that is unknown. The step's largest rise is from the path's end to the products apart.", "values": [{"quantity": "barrier from the path's start to its end", "definition": "No saddle was found, in r²SCAN+rVV10. The other methods didn't test that.", "eV": {"r²SCAN+rVV10": 0.0}}, {"quantity": "largest rise", "definition": "Each method's own largest rise from one state to a later one, between the reactants and the products, among the states that it calculated. In r²SCAN+rVV10 it's from the path's end to the products apart.", "eV": {"r²SCAN+rVV10": 1.02, "HSE06-D3(BJ)": 0.92, "rev-vdW-DF2": 0.92, "RPBE": 0.45}, "agreement": "The slab's 3 methods with dispersion span 0.10 eV, or 10% of r²SCAN+rVV10's value.", "zero_point_term_to_add_eV": {"r²SCAN+rVV10": -0.11}}, {"quantity": "adsorption energy", "definition": "The energy of the adsorbed complex less that of the reactants apart. It's negative where the gas binds, before it reacts. Only places near the reacting sites were searched.", "eV": {"r²SCAN+rVV10": -1.66, "HSE06-D3(BJ)": -1.32, "rev-vdW-DF2": -1.3, "RPBE": -0.3}, "agreement": "The slab's 3 methods with dispersion agree on the sign, and span 0.36 eV, or 22% of r²SCAN+rVV10's value. RPBE, without dispersion, has the same sign as r²SCAN+rVV10.", "zero_point_term_to_add_eV": {"r²SCAN+rVV10": 0.18}}, {"quantity": "reaction energy", "definition": "The energy of the products apart less that of the reactants apart. It's negative where the step releases energy. The surface after was relaxed from this path's end, and may not be in its lowest form.", "eV": {"r²SCAN+rVV10": -1.11, "HSE06-D3(BJ)": -0.8, "rev-vdW-DF2": -0.72, "RPBE": -0.11}, "agreement": "The slab's 3 methods with dispersion agree on the sign, and span 0.39 eV, or 35% of r²SCAN+rVV10's value. RPBE, without dispersion, has the same sign as r²SCAN+rVV10.", "zero_point_term_to_add_eV": {"r²SCAN+rVV10": 0.12}}, {"quantity": "reaction energy before anything leaves", "definition": "The energy of the path's end less that of the reactants apart.", "eV": {"r²SCAN+rVV10": -2.13, "HSE06-D3(BJ)": -1.72, "rev-vdW-DF2": -1.65, "RPBE": -0.57}, "agreement": "The slab's 3 methods with dispersion agree on the sign, and span 0.48 eV, or 23% of r²SCAN+rVV10's value. RPBE, without dispersion, has the same sign as r²SCAN+rVV10.", "zero_point_term_to_add_eV": {"r²SCAN+rVV10": 0.22}}, {"quantity": "desorption energy of what leaves", "definition": "The energy of the products apart less that of the path's end. It includes the surface's relaxation afterwards, and no barrier to it was searched for.", "eV": {"r²SCAN+rVV10": 1.02, "HSE06-D3(BJ)": 0.92, "rev-vdW-DF2": 0.92, "RPBE": 0.45}, "agreement": "The slab's 3 methods with dispersion agree on the sign, and span 0.10 eV, or 10% of r²SCAN+rVV10's value. RPBE, without dispersion, has the same sign as r²SCAN+rVV10.", "zero_point_term_to_add_eV": {"r²SCAN+rVV10": -0.11}}], "notes": ["A separate search over sites and conformers found no product of this equation alone that lies more than 0.05 eV below this path's."], "states": {"about": "All of these are r²SCAN+rVV10's, unless a key names another method. An atom's number is its place in the cell, and a bonded neighbour is any atom within about 1.3 times the sum of the covalent radii, which at a saddle can be a mere contact. Energies count from the surface before the step, with any arriving gas far away. Stiff vibrations are the harmonic ones above 1300 cm⁻¹, of the atoms around the reacting bonds alone. A slab's gap and edges are those of the whole thin slab at its k-points, surface states and underside included, so they aren't the material's own. Where a molecule has no bound empty level, its LUMO is a state of its box. The dipole is the whole cell's, and is positive where its positive end is on top. Bader's charges are from VASP's smooth valence density, in basins that critic2 found, and in tests lay up to 0.23 e from those of our DFT code (about 6% of Si's, and 10% of H's). ", "in_order": [{"state": "the surface before the step", "is": "a minimum", "lengths_Å": {"Zn113–O127": 1.88}, "bonded_neighbours_Å": {"Zn113": "O127 1.88, O117 1.93, O100 1.99, F121 2.05", "O127": "Zn111 1.84, Zn113 1.88, Zn136 1.91"}, "bader_charges_e": {"Zn113": 1.28, "O127": -1.21}, "gap_eV": {"r²SCAN+rVV10": 1.75, "HSE06-D3(BJ)": 3.03}, "band_edges_from_the_vacuum_eV": {"r²SCAN+rVV10": {"highest_filled": -7.96, "lowest_empty": -6.21}, "HSE06-D3(BJ)": {"highest_filled": -8.91, "lowest_empty": -5.89}}, "dipole_e_Å": -0.07}, {"state": "the first arriving gas", "is": "a molecule of HF", "lengths_Å": {"F145–H146": 0.92}, "stiff_vibrations_per_cm": [4055], "bonded_neighbours_Å": {"F145": "H146 0.92", "H146": "F145 0.92"}, "bader_charges_e": {"F145": -0.77, "H146": 0.77}, "homo_lumo_gap_eV": {"r²SCAN+rVV10": 9.72, "HSE06-D3(BJ)": 10.73}}, {"state": "the second arriving gas", "is": "a molecule of H₂O", "lengths_Å": {"O147–H148": 0.96}, "stiff_vibrations_per_cm": [1629, 3778, 3882], "bonded_neighbours_Å": {"O147": "H148 0.96, H149 0.96", "H148": "O147 0.96"}, "bader_charges_e": {"O147": -1.25, "H148": 0.62}, "homo_lumo_gap_eV": {"r²SCAN+rVV10": 7.19, "HSE06-D3(BJ)": 7.95}}, {"state": "the adsorbed complex", "is": "a minimum off the path, the lowest that was found with the gas whole, which may lie at another site", "energy_eV": -1.66, "lengths_Å": {"O147–H146": 1.47, "F145–H146": 0.99, "O147–H148": 1.05, "F145–Zn132": 2.17, "O147–Zn133": 2.21}, "stiff_vibrations_per_cm": [1576, 2290, 2771, 3785], "bonded_neighbours_Å": {"Zn132": "F140 1.93, F144 1.94, F122 2.16, F145 2.17, O117 2.05", "Zn133": "O125 1.92, O117 2.16, O147 2.21, F144 1.96, F138 2.02", "F145": "H146 0.99, Zn132 2.17", "H146": "F145 0.99", "O147": "H149 0.96, H148 1.05, Zn133 2.21", "H148": "O147 1.05"}, "bader_charges_e": {"Zn132": 1.46, "Zn133": 1.4, "F145": -0.8, "H146": 0.77, "O147": -1.31, "H148": 0.67, "sum over the atoms from the gas": 0.01}, "gap_eV": {"r²SCAN+rVV10": 1.74, "HSE06-D3(BJ)": 3.02}, "dipole_e_Å": 0.18, "other_bonds_since_the_reactants": "Zn132–F145 and Zn133–O147 formed"}, {"state": "the path's start", "is": "no minimum, but the point from which DFT's free relaxation began, as the potential's search placed it", "energy_eV": -0.67, "lengths_Å": {"Zn113–F145": 4.32, "O147–H146": 1.65, "O127–H148": 3.46, "F145–H146": 0.95, "O147–H148": 0.96, "Zn113–O127": 1.88}}, {"state": "the path's end", "is": "a minimum", "energy_eV": -2.13, "lengths_Å": {"Zn113–F145": 2.08, "O147–H146": 0.98, "O127–H148": 1.03, "F145–H146": 2.83, "O147–H148": 1.53, "Zn113–O127": 2.02}, "stiff_vibrations_per_cm": [1309, 1621, 2579, 3535, 3691], "bonded_neighbours_Å": {"Zn113": "O117 1.97, O100 1.99, O127 2.02, F145 2.08, F121 2.17", "O127": "H148 1.03, Zn111 1.91, Zn113 2.02, Zn136 2.08", "F145": "Zn132 2.00, Zn113 2.08, Zn109 2.09", "H146": "O147 0.98", "O147": "H149 0.97, H146 0.98", "H148": "O127 1.03"}, "bader_charges_e": {"Zn113": 1.34, "O127": -1.31, "F145": -0.76, "H146": 0.67, "O147": -1.28, "H148": 0.69}, "gap_eV": {"r²SCAN+rVV10": 1.73, "HSE06-D3(BJ)": 3.01}, "dipole_e_Å": 0.17, "other_bonds_since_the_reactants": "Zn109–F145 and Zn132–F145 formed"}, {"state": "the surface after the step", "is": "a minimum", "lengths_Å": {"Zn113–F145": 2.06, "O127–H148": 0.97, "Zn113–O127": 2.06}, "stiff_vibrations_per_cm": [3695], "bonded_neighbours_Å": {"Zn113": "O117 1.96, O100 1.99, O127 2.06, F145 2.06, F121 2.16", "O127": "H148 0.97, Zn111 1.94, Zn113 2.06, Zn136 2.17", "F145": "Zn132 1.99, Zn113 2.06, Zn109 2.09", "H148": "O127 0.97"}, "bader_charges_e": {"Zn113": 1.35, "O127": -1.29, "F145": -0.75, "H148": 0.67}, "gap_eV": {"r²SCAN+rVV10": 1.71, "HSE06-D3(BJ)": 2.99}, "band_edges_from_the_vacuum_eV": {"r²SCAN+rVV10": {"highest_filled": -7.73, "lowest_empty": -6.02}, "HSE06-D3(BJ)": {"highest_filled": -8.66, "lowest_empty": -5.67}}, "dipole_e_Å": 0.08, "other_bonds_since_the_reactants": "Zn109–F145 and Zn132–F145 formed"}, {"state": "the leaving gas", "is": "a molecule of H₂O", "lengths_Å": {"O147–H146": 0.96}, "stiff_vibrations_per_cm": [1629, 3779, 3882], "bonded_neighbours_Å": {"H146": "O147 0.96", "O147": "H149 0.96, H146 0.96"}, "bader_charges_e": {"H146": 0.61, "O147": -1.24}, "homo_lumo_gap_eV": {"r²SCAN+rVV10": 7.19, "HSE06-D3(BJ)": 7.96}}]}, "structures": {"about": "Positions in Å of the reacting groups and the atoms that hold them, with the vacuum along +z. The minima and saddles are r²SCAN+rVV10's. The slab is periodic in its plane, so two bonded atoms may be printed a cell apart.", "the path's start": "O100 12.92 -0.65 14.36; Zn109 16.31 -0.21 16.12; Zn111 9.88 -0.20 16.12; Zn113 12.84 0.02 16.23; O117 13.00 1.94 16.30; F121 14.59 -0.81 16.90; O127 11.34 -0.69 17.12; Zn132 14.53 2.41 17.55; Zn136 11.61 -2.50 17.69; F145 13.57 -0.14 20.48; H146 12.66 0.03 20.66; O147 11.04 0.26 20.93; H148 10.52 0.65 20.21; H149 10.57 -0.54 21.20", "the path's end": "O100 12.87 -0.64 14.36; Zn109 16.14 -0.17 16.26; Zn111 9.87 -0.16 16.11; Zn113 13.05 0.02 16.22; O117 12.86 1.98 16.26; F121 14.59 -1.50 16.08; O127 11.40 -0.74 17.10; Zn132 14.53 2.33 17.58; Zn136 11.53 -2.78 17.53; F145 14.60 0.34 17.59; H146 12.55 0.83 19.47; O147 12.08 -0.03 19.43; H148 11.52 -0.38 18.05; H149 12.74 -0.72 19.57"}, "run_times": ["search for the step's paths with the learned potential PET-MAD and D3(BJ) (149 atoms): 4,164 s on 16 vCPUs (AMD EPYC).", "starts for a second search with the learned potential PET-MAD and D3(BJ) (149 atoms): 441 s on 8 vCPUs (AMD EPYC).", "searches for saddles and their ends with a learned potential, and not DFT (149 atoms): 54 s on one shared H100.", "single points on a second search's paths with the learned potential PET-MAD and D3(BJ) (149 atoms): 277 s on 4 vCPUs (AMD EPYC).", "r²SCAN+rVV10 relaxation in VASP, with the learned potential PET-MAD choosing the steps, 10 runs (144 to 149 atoms): 1,042 to 6,506 s each on 32 vCPUs (AMD EPYC, Intel Xeon).", "r²SCAN+rVV10 single point in VASP, after a rough start in RPBE, 11 runs (144 to 149 atoms): 651 to 1,703 s each on 32 vCPUs (AMD EPYC, Intel Xeon).", "r²SCAN+rVV10 relaxation of a molecule in VASP, with the learned potential PET-MAD choosing the steps, 3 runs (2 to 3 atoms): 79 to 112 s each on 8 vCPUs (AMD EPYC).", "r²SCAN+rVV10 single point of a molecule in VASP, after a rough start in RPBE, 3 runs (2 to 3 atoms): 91 to 94 s each on 8 vCPUs (AMD EPYC).", "r²SCAN+rVV10 search for saddles and their ends in VASP, with the learned potential PET-MAD choosing the steps (149 atoms): 6,568 s on 32 vCPUs (AMD EPYC).", "search for the lowest product with the learned potential PET-MAD and D3(BJ), 2 runs (146 to 149 atoms): 365 to 431 s each on 16 vCPUs (AMD EPYC).", "first guesses at the step's saddles with the learned potential PET-MAD and D3(BJ) (146 atoms): 509 s on 16 vCPUs (AMD EPYC).", "relaxations with a learned potential, and not DFT (146 atoms): 45 s on one shared H100.", "checks of the proposed structures with the learned potential PET-MAD and D3(BJ) (146 atoms): 20 s on 8 vCPUs (Intel Xeon).", "rev-vdW-DF2 single point of a molecule in VASP, after a rough start in RPBE, 3 runs (2 to 3 atoms): 28 to 38 s each on 8 vCPUs (AMD EPYC, Intel Xeon).", "RPBE single point of a molecule in VASP, after a rough start in RPBE, 3 runs (2 to 3 atoms): 18 to 20 s each on 8 vCPUs (AMD EPYC, Intel Xeon).", "HSE06-D3(BJ) single point of a molecule in VASP, after a rough start in RPBE, 3 runs (2 to 3 atoms): 23 to 30 s each on 8 vCPUs (AMD EPYC, Intel Xeon).", "rev-vdW-DF2 single point in VASP, after a rough start in RPBE, 4 runs (144 to 149 atoms): 760 to 1,185 s each on 16 vCPUs (AMD EPYC, Intel Xeon).", "RPBE single point in VASP, after a rough start in RPBE, 4 runs (144 to 149 atoms): 519 to 936 s each on 16 vCPUs (AMD EPYC).", "HSE06-D3(BJ) single point in VASP, after a rough start in RPBE, 4 runs (144 to 149 atoms): 1,306 to 1,994 s each on 32 vCPUs (AMD EPYC, Intel Xeon).", "r²SCAN+rVV10 force constants by finite differences in VASP, 4 runs (144 to 149 atoms): 7,772 to 16,265 s each on 32 vCPUs (AMD EPYC, Intel Xeon).", "r²SCAN+rVV10 force constants by finite differences in VASP, 3 runs (2 to 3 atoms): 263 to 425 s each on 8 vCPUs (AMD EPYC, Intel Xeon)."]}